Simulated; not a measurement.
{"series": "Guests on O's site in PbTiO3 (P4mm)", "what_changes": "the guest", "about": "These values are gathered from the members' own records, and the series may have further members that aren't given here. A pair of members is compared in the methods that have both. The methods disagree on it if two put it in opposite orders, each by more than any stated margin, and it's otherwise too close to tell if one is within that margin. Signs are counted likewise. A percentage is null where the mean size is within the margin. Agreement between methods doesn't show that they're right.", "quantities": [{"quantity": "the donor level, at which it stops being positive, in eV below the conduction-band bottom", "methods_and_checks": ["Each member is one guest atom in a supercell at one k-point, corrected for the cell's size, and usually by a larger cell in r²SCAN, which in narrow gaps has four. With VASP its structures were searched for in PBEsol and relaxed in r²SCAN, with rVV10 where that is named. The hybrids HSE06 and DD-RSH-CAM, in our DFT code, start mainly from those and from each other's, and r²SCAN's levels are set against HSE06's band edges, so the three aren't independent. Spin–orbit coupling is left out. Where an element has several sites, members may be on different ones. A value that isn't settled is left out, and the members' own records have further doubts. On 104 measured levels r²SCAN was 14% of the gap off on average, which passed our mark. It missed on 3d metals on a site and in Ge. On 105 measured levels HSE06 was 13% of the gap off on average, which passed our mark. It missed on 3d metals on a site, on interstitials and in Ge. On 98 measured levels DD-RSH-CAM was 16% of the gap off on average, which passed our mark. It missed on 3d metals on a site, on interstitials, in Ge, on single acceptors, on interstitial hydrogen and on 3d metals. The tests of the method as it's run here weren't blind: the calculation, and our rules for which values count, were refined after results on those cases had been seen, though nothing was fitted to them. In earlier blind tests against measurement, all three passed our mark on hydrogen and missed it on single donors, and r²SCAN passed it on 3d metals and missed it on single acceptors. A level in the gap is never negative, so the tally of signs says nothing here."], "members": [{"member": "H", "note": "It rests on a trapped carrier's orbital in r²SCAN.", "r²SCAN": 0.46, "HSE06": 0.77, "DD-RSH-CAM": 1.5}, {"member": "C", "note": "It is (+4/−2) in each method.", "r²SCAN": 1.33, "HSE06": 1.25, "DD-RSH-CAM": 1.67}, {"member": "N", "note": "It is (+2/−1) in each method.", "r²SCAN": 2.35, "HSE06": 2.3, "DD-RSH-CAM": 2.71}, {"member": "F", "note": "It rests on a trapped carrier's orbital in r²SCAN.", "r²SCAN": 0.54, "HSE06": 0.76, "DD-RSH-CAM": 1.5}, {"member": "Si", "note": "It is (+2/−2) in r²SCAN. It isn't settled in HSE06 and DD-RSH-CAM.", "r²SCAN": 0.7}, {"member": "P", "note": "It is (+5/−1) in each method.", "r²SCAN": 1.33, "HSE06": 1.3, "DD-RSH-CAM": 1.77}, {"member": "S", "note": "It is (+6/0) in each method.", "r²SCAN": 2.58, "HSE06": 2.57, "DD-RSH-CAM": 3.01}, {"member": "Cl", "note": "It rests on a trapped carrier's orbital in r²SCAN.", "r²SCAN": 0.48, "HSE06": 0.78, "DD-RSH-CAM": 1.51}, {"member": "As", "note": "It is (+3/−1) in HSE06 and DD-RSH-CAM.", "r²SCAN": 1.56, "HSE06": 1.52, "DD-RSH-CAM": 1.96}, {"member": "Se", "r²SCAN": 2.36, "HSE06": 2.39, "DD-RSH-CAM": 2.82}, {"member": "Br", "note": "It rests on a trapped carrier's orbital in r²SCAN.", "r²SCAN": 0.41, "HSE06": 0.71, "DD-RSH-CAM": 1.46}], "agreement": {"margin": 0.05, "all methods": {"on_each_member's_sign": {"agree": 10, "disagree": 0}, "on_each_pair's_order": {"agree": 37, "disagree": 0, "too_close_to_tell": 8}}, "HSE06 against r²SCAN": {"on_each_member's_sign": {"agree": 10, "disagree": 0}, "on_each_pair's_order": {"agree": 38, "disagree": 0, "too_close_to_tell": 7}, "mean_difference": 0.095, "mean_absolute_difference_as_percent_of_the_mean_size": 10.2, "mean_absolute_difference_in_changes_between_members_as_percent_of_their_mean_size": 18.7}, "DD-RSH-CAM against r²SCAN": {"on_each_member's_sign": {"agree": 10, "disagree": 0}, "on_each_pair's_order": {"agree": 37, "disagree": 0, "too_close_to_tell": 8}, "mean_difference": 0.651, "mean_absolute_difference_as_percent_of_the_mean_size": 48.6, "mean_absolute_difference_in_changes_between_members_as_percent_of_their_mean_size": 35.2}}}, {"quantity": "the acceptor level, at which it turns negative, in eV above the valence-band top", "methods_and_checks": ["Each member is one guest atom in a supercell at one k-point, corrected for the cell's size, and usually by a larger cell in r²SCAN, which in narrow gaps has four. With VASP its structures were searched for in PBEsol and relaxed in r²SCAN, with rVV10 where that is named. The hybrids HSE06 and DD-RSH-CAM, in our DFT code, start mainly from those and from each other's, and r²SCAN's levels are set against HSE06's band edges, so the three aren't independent. Spin–orbit coupling is left out. Where an element has several sites, members may be on different ones. A value that isn't settled is left out, and the members' own records have further doubts. On 104 measured levels r²SCAN was 14% of the gap off on average, which passed our mark. It missed on 3d metals on a site and in Ge. On 105 measured levels HSE06 was 13% of the gap off on average, which passed our mark. It missed on 3d metals on a site, on interstitials and in Ge. On 98 measured levels DD-RSH-CAM was 16% of the gap off on average, which passed our mark. It missed on 3d metals on a site, on interstitials, in Ge, on single acceptors, on interstitial hydrogen and on 3d metals. The tests of the method as it's run here weren't blind: the calculation, and our rules for which values count, were refined after results on those cases had been seen, though nothing was fitted to them. In earlier blind tests against measurement, all three passed our mark on hydrogen and missed it on single donors, and r²SCAN passed it on 3d metals and missed it on single acceptors. A level in the gap is never negative, so the tally of signs says nothing here."], "members": [{"member": "H", "note": "None is counted, though there may be one, in each method."}, {"member": "C", "note": "It is (+4/−2) in each method.", "r²SCAN": 1.72, "HSE06": 1.86, "DD-RSH-CAM": 2.19}, {"member": "N", "note": "It is (+2/−1) in each method.", "r²SCAN": 0.7, "HSE06": 0.82, "DD-RSH-CAM": 1.15}, {"member": "F", "note": "None is counted, though there may be one, in each method."}, {"member": "Si", "note": "It is (+2/−2) in r²SCAN. It isn't settled in HSE06 and DD-RSH-CAM.", "r²SCAN": 2.36}, {"member": "P", "note": "It is (+5/−1) in each method.", "r²SCAN": 1.73, "HSE06": 1.81, "DD-RSH-CAM": 2.09}, {"member": "S", "note": "None is counted, though there may be one, in each method."}, {"member": "Cl", "note": "None is counted, though there may be one, in each method."}, {"member": "As", "note": "It is (+3/−1) in HSE06 and DD-RSH-CAM.", "r²SCAN": 1.5, "HSE06": 1.6, "DD-RSH-CAM": 1.9}, {"member": "Se", "note": "None is counted, though there may be one, in each method."}, {"member": "Br", "note": "None is counted, though there may be one, in each method."}], "agreement": {"margin": 0.05, "all methods": {"on_each_member's_sign": {"agree": 4, "disagree": 0}, "on_each_pair's_order": {"agree": 5, "disagree": 0, "too_close_to_tell": 1}}, "HSE06 against r²SCAN": {"on_each_member's_sign": {"agree": 4, "disagree": 0}, "on_each_pair's_order": {"agree": 5, "disagree": 0, "too_close_to_tell": 1}, "mean_difference": 0.11, "mean_absolute_difference_as_percent_of_the_mean_size": 7.8, "mean_absolute_difference_in_changes_between_members_as_percent_of_their_mean_size": 6.0}, "DD-RSH-CAM against r²SCAN": {"on_each_member's_sign": {"agree": 4, "disagree": 0}, "on_each_pair's_order": {"agree": 5, "disagree": 0, "too_close_to_tell": 1}, "mean_difference": 0.42, "mean_absolute_difference_as_percent_of_the_mean_size": 29.7, "mean_absolute_difference_in_changes_between_members_as_percent_of_their_mean_size": 11.5}}}, {"quantity": "formation energy from the elements at 0 K, with the Fermi level in mid-gap, in eV", "methods_and_checks": ["The guest comes from its element at 0 K, and any atom that it replaces returns to its own, so no compound limits their chemical potentials. The Fermi level is in the middle of HSE06's gap, and each method has its own lowest charge there. The elements have r²SCAN's structures and magnetic orders in each method, but for weak moments and moves worth under 0.05 eV, and any change that r²SCAN found in a larger supercell is added in each. Unless it's noted otherwise, the r²SCAN and rev-vdW-DF2 values are VASP's, shifted by our DFT code's difference from it on single points in r²SCAN. The HSE06 value comes from the same code and supercells as its levels, with no dispersion forces. The rev-vdW-DF2 value comes from single points in VASP on r²SCAN's structures and spins, at each charge within 0.5 eV of the lowest in r²SCAN. HSE06's and rev-vdW-DF2's formation energies haven't been checked against measurements."], "members": [{"member": "H", "r²SCAN": 3.74, "HSE06": 3.49, "rev-vdW-DF2": 3.82}, {"member": "C", "note": "The shift of VASP's values is 0.22 eV downwards.", "r²SCAN": 6.66, "HSE06": 6.12, "rev-vdW-DF2": 6.8}, {"member": "N", "r²SCAN": 4.1, "HSE06": 4.1, "rev-vdW-DF2": 3.97}, {"member": "F", "r²SCAN": -1.06, "HSE06": -1.1, "rev-vdW-DF2": -0.81}, {"member": "Si", "note": "The shift of VASP's values is 0.28 eV downwards.", "r²SCAN": 2.62, "HSE06": 2.0, "rev-vdW-DF2": 3.18}, {"member": "P", "note": "The charge in mid-gap is +5 in r²SCAN, +7 in HSE06, +5 in rev-vdW-DF2.", "r²SCAN": 5.49, "HSE06": 4.9, "rev-vdW-DF2": 5.62}, {"member": "S", "r²SCAN": 3.18, "HSE06": 3.06, "rev-vdW-DF2": 3.13}, {"member": "Cl", "r²SCAN": 1.83, "HSE06": 1.82, "rev-vdW-DF2": 1.87}, {"member": "As", "note": "The charge in mid-gap is −1 in r²SCAN, +3 in HSE06, −1 in rev-vdW-DF2.", "r²SCAN": 6.41, "HSE06": 6.15, "rev-vdW-DF2": 6.19}, {"member": "Se", "r²SCAN": 4.03, "HSE06": 3.87, "rev-vdW-DF2": 4.02}, {"member": "Br", "r²SCAN": 3.13, "HSE06": 2.94, "rev-vdW-DF2": 3.21}], "agreement": {"margin": 0.1, "all methods": {"on_each_member's_sign": {"agree": 11, "disagree": 0}, "on_each_pair's_order": {"agree": 50, "disagree": 0, "too_close_to_tell": 5}}, "HSE06 against r²SCAN": {"on_each_member's_sign": {"agree": 11, "disagree": 0}, "on_each_pair's_order": {"agree": 52, "disagree": 0, "too_close_to_tell": 3}, "mean_difference": -0.253, "mean_absolute_difference_as_percent_of_the_mean_size": 6.6, "mean_absolute_difference_in_changes_between_members_as_percent_of_their_mean_size": 10.7}, "rev-vdW-DF2 against r²SCAN": {"on_each_member's_sign": {"agree": 11, "disagree": 0}, "on_each_pair's_order": {"agree": 51, "disagree": 0, "too_close_to_tell": 4}, "mean_difference": 0.0791, "mean_absolute_difference_as_percent_of_the_mean_size": 4.0, "mean_absolute_difference_in_changes_between_members_as_percent_of_their_mean_size": 9.2}}}, {"quantity": "its charge with the Fermi level in mid-gap", "methods_and_checks": ["Each member is one guest atom in a supercell at one k-point, corrected for the cell's size, and usually by a larger cell in r²SCAN, which in narrow gaps has four. With VASP its structures were searched for in PBEsol and relaxed in r²SCAN, with rVV10 where that is named. The hybrids HSE06 and DD-RSH-CAM, in our DFT code, start mainly from those and from each other's, and r²SCAN's levels are set against HSE06's band edges, so the three aren't independent. Spin–orbit coupling is left out. Where an element has several sites, members may be on different ones. A value that isn't settled is left out, and the members' own records have further doubts. On 104 measured levels r²SCAN was 14% of the gap off on average, which passed our mark. It missed on 3d metals on a site and in Ge. On 105 measured levels HSE06 was 13% of the gap off on average, which passed our mark. It missed on 3d metals on a site, on interstitials and in Ge. On 98 measured levels DD-RSH-CAM was 16% of the gap off on average, which passed our mark. It missed on 3d metals on a site, on interstitials, in Ge, on single acceptors, on interstitial hydrogen and on 3d metals. The tests of the method as it's run here weren't blind: the calculation, and our rules for which values count, were refined after results on those cases had been seen, though nothing was fitted to them. In earlier blind tests against measurement, all three passed our mark on hydrogen and missed it on single donors, and r²SCAN passed it on 3d metals and missed it on single acceptors. In the tallies, a charge of 0 or two equal charges count as too close to tell."], "members": [{"member": "H", "r²SCAN": 1.0, "HSE06": 1.0, "DD-RSH-CAM": 1.0}, {"member": "C", "r²SCAN": 4.0, "HSE06": 4.0, "DD-RSH-CAM": 4.0}, {"member": "N", "r²SCAN": -1.0, "HSE06": -1.0, "DD-RSH-CAM": -1.0}, {"member": "F", "r²SCAN": 1.0, "HSE06": 1.0, "DD-RSH-CAM": 1.0}, {"member": "Si", "r²SCAN": 6.0, "HSE06": 6.0, "DD-RSH-CAM": 6.0}, {"member": "P", "r²SCAN": 5.0, "HSE06": 7.0, "DD-RSH-CAM": 6.0}, {"member": "S", "r²SCAN": 0.0, "HSE06": 0.0, "DD-RSH-CAM": 0.0}, {"member": "Cl", "r²SCAN": 1.0, "HSE06": 1.0, "DD-RSH-CAM": 1.0}, {"member": "As", "r²SCAN": -1.0, "HSE06": 3.0, "DD-RSH-CAM": -1.0}, {"member": "Se", "r²SCAN": 0.0, "HSE06": 0.0, "DD-RSH-CAM": 0.0}, {"member": "Br", "r²SCAN": 1.0, "HSE06": 1.0, "DD-RSH-CAM": 1.0}], "agreement": {"all methods": {"on_each_member's_sign": {"agree": 8, "disagree": 1, "too_close_to_tell": 2}, "on_each_pair's_order": {"agree": 40, "disagree": 7, "too_close_to_tell": 8}}, "HSE06 against r²SCAN": {"on_each_member's_sign": {"agree": 8, "disagree": 1, "too_close_to_tell": 2}, "on_each_pair's_order": {"agree": 40, "disagree": 7, "too_close_to_tell": 8}, "mean_difference": 0.545, "mean_absolute_difference_as_percent_of_the_mean_size": 28.6, "mean_absolute_difference_in_changes_between_members_as_percent_of_their_mean_size": 38.4}, "DD-RSH-CAM against r²SCAN": {"on_each_member's_sign": {"agree": 9, "disagree": 0, "too_close_to_tell": 2}, "on_each_pair's_order": {"agree": 46, "disagree": 0, "too_close_to_tell": 9}, "mean_difference": 0.0909, "mean_absolute_difference_as_percent_of_the_mean_size": 4.8, "mean_absolute_difference_in_changes_between_members_as_percent_of_their_mean_size": 6.8}}}, {"quantity": "the distance from the guest to its nearest atom at that charge, in Å", "methods_and_checks": ["It is VASP's, in the first supercell, after a search in PBEsol, and wasn't checked against measurement. Each functional relaxes from the last one's structure, and stops once it's predicted to gain under 8 meV more (16 in r²SCAN, after its first step), so distances may be a few hundredths of an Å off its own minimum, or still the last one's."], "members": [{"member": "H", "r²SCAN": 1.79}, {"member": "C"}, {"member": "N", "r²SCAN": 1.93}, {"member": "F", "r²SCAN": 1.93}, {"member": "Si"}, {"member": "P"}, {"member": "S", "r²SCAN": 2.28}, {"member": "Cl", "r²SCAN": 2.41}, {"member": "As", "r²SCAN": 2.32}, {"member": "Se", "r²SCAN": 2.39}, {"member": "Br", "r²SCAN": 2.5}]}]}